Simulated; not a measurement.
{"formula": "YVO4", "space_group": "I4_1/amd", "property": "the band gap in LAK, TASK, mTASK or HLE17, semilocal stand-ins for a hybrid", "method": {"name": "a meta-GGA made for gaps, starting from the crystal as relaxed in r²SCAN", "program": "VASP 6.6.1", "settings": {"functional": "mTASK"}, "run_in": "mTASK", "in_general": "Each meta-GGA is self-consistent on the ground state's structure and magnetic order, without spin–orbit coupling. In our tests against measured gaps, mean errors for s–p semiconductors and wide-gap insulators were: TASK +0.1 and −0.5 eV, mTASK +0.4 and +0.5, LAK −0.2 and −2.4, HLE17 −0.3 and −1.7, and r²SCAN −0.6 and −2.5. All were low for oxides with empty d shells, and TASK averaged −0.7 in oxides and fluorides. VASP gives the levels, and our own scripts find the band edges. Any check in GPAW calls Libxc through a wrapper of our own for LAK and HLE17, and makes some of its PAW files afresh."}, "structure": {"origin_choice": 2, "cell": {"a": 7.129, "c": 6.284}, "sites": [["Y", "4a", 0, 0.75, 0.125], ["V", "4b", 0, 0.25, 0.375], ["O", "16h", 0, 0.066, 0.2014]], "relaxed_in": "r²SCAN", "starting_structure": "a measured one from the Crystallography Open Database"}, "values": {"band_gap_in_mTASK_in_eV": 4.16, "excess_of_the_least_direct_gap_over_the_band_gap_in_mTASK_in_eV": 0}, "notes_on_the_results": {"notes": ["Band gap in mTASK, by VASP, on the structure that r²SCAN gave: 4.16 eV, direct, at Γ.", "Band gap in r²SCAN itself, by our DFT code in the ground state: 3.34 eV, direct, at Γ."]}, "run_times": {"this_calculation": ["VASP, mTASK ground state and band-edge search (12 atoms, 4×4×4 k-mesh): 4.2 min on 16 vCPUs (Intel Xeon)."]}}